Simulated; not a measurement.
{"formula": "Sc4N", "space_group": "C2/c", "property": "magnetic moments under pressure", "method": {"name": "r²SCAN, from cells of slightly less and more volume with the shape and atoms relaxed, at 0 K", "program": "dft", "known_error": "In our tests of r²SCAN on three strongly magnetic metals, the net moment's fall with pressure was within 12% of the measured one in two of them, but three times too small in YFe₂, and in 29 crystals whose d ln m/d ln V was 1 or more, another meta-GGA found no magnetic order in half, and typically differed by a factor of two in the rest."}, "caution": "The crystal's structure or ground state is in some doubt; see the notes after the results.", "values": {"log_moment_slope_with_log_volume": 1.21, "hydrostatic_bulk_modulus_GPa": 76.7}, "structure": {"cell": {"a": 6.4, "b": 12.901, "c": 5.718, "beta": 122.88}, "sites": [["Sc", "8f", 0.2287, 0.0585, 0.2159], ["Sc", "8f", 0.241, 0.1824, 0.7432], ["N", "4e", 0, 0.936, 0.25]], "relaxed_in": "r²SCAN", "starting_structure": "a calculated one from the Alexandria database"}, "ground_state": {"method": "r²SCAN", "program": "dft", "energy_above_hull_meV_per_atom": 99, "magnetic_order": "antiferromagnetic"}, "notes_on_the_results": {"notes": ["With 2% less and more volume (steps of 0.02 in ln V), and the shape and atoms relaxed, in the same magnetic order, the pressure changes by +1.59 and −1.47 GPa, which is a bulk modulus of 76.7 GPa. Each 1% of volume changes a by 0.36%, b by 0.36% and c by 0.30%, and the angles too.", "The integral of the spin density's size, which is 0.36 μB per atom, changes by −2.45% when squeezed and by +2.40% when stretched, so d ln m/d ln V is 1.21.", "The remaining notes are on the crystal's structure and ground state.", "DFT often gives a metal weak moments that the real one lacks, so this one's may not be real.", "In its magnetic order, a distortion strains the crystal by up to 0.6% and shifts atoms by up to 0.01 Å, which is averaged out in the structure that is given."]}, "run_times": {"this_property": ["r²SCAN relaxation in a fixed cell, 11 runs (20 atoms, 240 k-points, spin-polarised): from 1.9 min (1 step) to 4.9 min (4 steps) on 16 vCPUs (AMD EPYC), summing to 36 min."]}}